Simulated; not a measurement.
{"formula": "Ca4Ag2Au5", "space_group": "P2/m", "property": "electric field gradients and quadrupole couplings", "method": {"name": "r²SCAN", "program": "dft", "known_error": "These runs use's own PAW data, which differ from the ground state's."}, "notes": ["The gradients are for atoms at rest. Vzz is the tensor's principal value of largest size. A coupling is the size of eQVzz/h, for the isotope's tabulated quadrupole moment Q (Stone, IAEA, INDC(NDS)-0833, 2021). A site's number counts its element's sites in the structure's order.", "Spin–orbit coupling is left out, which can move the gradients at and beside Au. In our tests it moved some heavy elements' by next to nothing, and Bi's in Bi₂Se₃ by over half."], "caution": "Some of these results are doubtful; see the notes after them.", "values": {"sites": {"Ca1": {"Vzz_1e21_V_per_m2": 1.21, "asymmetry": 0.65, "isotope": "43Ca", "quadrupole_coupling_size_MHz": 1.19, "highest_NQR_line_MHz": 0.244}, "Ca2": {"Vzz_1e21_V_per_m2": -1.73, "asymmetry": 0.56, "isotope": "43Ca", "quadrupole_coupling_size_MHz": 1.71, "highest_NQR_line_MHz": 0.354}, "Ag": {"Vzz_1e21_V_per_m2": 10.3, "asymmetry": 0.33}, "Au1": {"Vzz_1e21_V_per_m2": 29.5, "asymmetry": 0.75, "Vzz_axis": "along b", "isotope": "197Au", "quadrupole_coupling_size_MHz": 391, "highest_NQR_line_MHz": 213}, "Au2": {"Vzz_1e21_V_per_m2": 24.0, "asymmetry": 0.73, "Vzz_axis": "along b", "isotope": "197Au", "quadrupole_coupling_size_MHz": 317, "highest_NQR_line_MHz": 172}, "Au3": {"Vzz_1e21_V_per_m2": -25.3, "asymmetry": 0.97, "Vzz_axis": "towards a neighbouring Au", "isotope": "197Au", "quadrupole_coupling_size_MHz": 335, "highest_NQR_line_MHz": 192}}}, "structure": {"cell": {"a": 7.551, "b": 3.975, "c": 8.538, "beta": 90.11}, "sites": [["Ca", "2m", 0.2364, 0, 0.6215], ["Ca", "2m", 0.2685, 0, 0.1272], ["Ag", "2n", 0.418, 0.5, 0.3649], ["Au", "1b", 0, 0.5, 0], ["Au", "2n", 0.0597, 0.5, 0.3423], ["Au", "2n", 0.3587, 0.5, 0.8807]], "relaxed_in": "r²SCAN", "starting_structure": "a calculated one from the Alexandria database"}, "ground_state": {"method": "r²SCAN", "program": "dft", "energy_above_hull_meV_per_atom": 68, "magnetic_order": "none"}, "notes_on_the_results": {"notes": ["By Löwdin's projections in the DFT code, Au1's d orbitals hold 9.73 electrons, and dxy + dx²−y² − (dxz + dyz)/2 − dz² is −0.03, with z along the axis of Vzz; Au2's d orbitals hold 9.73 electrons, and dxy + dx²−y² − (dxz + dyz)/2 − dz² is −0.01, with z along the axis of Vzz; Au3's d orbitals hold 9.73 electrons, and dxy + dx²−y² − (dxz + dyz)/2 − dz² is +0.01, with z along the axis of Vzz. These counts move charge from anions to cations, so they compare only between sites with like neighbours, and to about 0.03 electron. A positive imbalance makes Vzz more positive, but uneven p orbitals, which aren't counted, often outweigh it.", "The gradient at Au1, Au2 and Au3 is less sure than the known error says. Those of linear gold(I) were 11 to 38% too small, and those of square-planar gold(III) up to 1.9 mm/s off, most of all where the measured one is near zero.", "At Ca1, Ca2 and Ag, a coarser mesh of k-points may change the gradient by up to a quarter, or by 0.04 × 10²¹ V/m² where it is small.", "Where the asymmetry is near 1, Vzz's sign and axis say little."]}, "run_times": {"this_property": ["r²SCAN single point with electric field gradients (11 atoms, 720 k-points): 46 s on 16 vCPUs (Intel Xeon).", "r²SCAN single point with electric field gradients on a coarser k-mesh as a check (11 atoms, 336 k-points): 46 s on 4 vCPUs (Intel Xeon).", "r²SCAN single point (11 atoms, 336 k-points): 23 s on 16 vCPUs (Intel Xeon).", "Together these used 21 vCPU-minutes."]}}